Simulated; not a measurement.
{"formula": "RbPbBiBr6", "space_group": "P-31c", "property": "refractive index and optical absorption", "method": {"name": "r²SCAN+rVV10 by independent particles, moved to HSE06's gap, without excitons, local fields, phonons or spin–orbit coupling", "program": "dft", "known_error": "In our tests on 54 crystals with direct gaps over 1.2 eV, it missed the refractive index measured below the gap by 3% on average, while Abbe numbers were about a quarter too high, and absorption near the edge was often only half the measured."}, "notes": ["If p, d or f levels of Pb and Bi form a band edge, spin–orbit coupling mixes them, which can brighten a weak or forbidden transition, though not one that parity forbids, and can shrink the spread between polarisations.", "The onsets share the error of HSE06's gap. In our tests on ten halides of Tl or Pb, HSE06 without spin–orbit coupling missed the measured gap by 0.3 eV on average, either way.", "In our tests on five halides of Tl or Pb, HSE06's gap with the coupling was 0.4 to 1.0 eV narrower than the measured one.", "The remaining notes are on the crystal's structure and ground state.", "Without spin–orbit coupling, the gap in r²SCAN+rVV10 of a compound of Pb, Bi or Po can be far wider than the real one, as it is in PbTe and Bi₂Te₃.", "With spin–orbit coupling a gap in r²SCAN+rVV10 is usually too narrow, so it needn't be nearer the real one than the gap without."], "caution": "Some of these results are doubtful; see the notes after them.", "structure": {"cell": {"a": 7.629, "c": 14.049}, "sites": [["Rb", "2b", 0, 0, 0], ["Pb", "2c", "1/3", "2/3", 0.25], ["Bi", "2d", "2/3", "1/3", 0.25], ["Br", "12i", 0.0155, 0.3816, 0.6285]], "relaxed_in": "r²SCAN+rVV10", "starting_structure": "a calculated one from the Alexandria database"}, "values": {"refractive_index_at_long_wavelengths": 2.01, "electronic_permittivity": 4.04, "refractive_index_at_589_nm": 2.1, "refractive_index_at_589_nm_by_polarisation": {"across c": 2.11, "along c": 2.09}, "birefringence_at_long_wavelengths": 0.019, "birefringence_at_589_nm": 0.025, "abbe_number": 15, "onset_of_direct_absorption_at_1_per_μm_eV": 4.06, "onset_above_band_gap_eV": 0.21, "onset_of_direct_absorption_at_10_per_μm_eV": 4.38, "direct_absorption_at_589_nm_per_μm": 0, "efficiency_of_an_ideal_solar_cell_0.5_μm_thick_by_direct_absorption_percent": 0.0}, "ground_state": {"method": "r²SCAN+rVV10", "program": "dft", "energy_above_hull_meV_per_atom": 37, "magnetic_order": "none"}, "notes_on_the_results": {"notes": ["Every transition is moved up by 0.45 eV, which makes the least direct gap 3.87 eV, as in HSE06. That is also its band gap, to within 0.02 eV.", "The transition across r²SCAN+rVV10's least direct gap, at Γ, is forbidden or nearly so: its Kane energy 2|p|²/m is under 0.01 eV. The first transition at that point whose mean Kane energy is 1 eV or more lies 0.60 eV higher.", "Some polarisation reaches 1 per μm at 4.00 eV, and at 4.13 eV all of them do, a spread of 0.12 eV. By axis, it is first reached at 4.13 eV across c and 4.00 eV along c.", "Up to 11 eV, the mean ε₂, smoothed by 0.1 eV, has peaks of 7.7 at 4.8 eV, 12 at 5.5 eV and 6.0 at 6.3 eV.", "Spin–orbit coupling, which is left out, narrows the least direct gap by 0.89 eV, and may move the onsets by as much. A solar cell's efficiency could be far from this one."]}, "run_times": {"this_property": ["HSE06 single point with band energies (18 atoms, 12 k-points, bands at 3 k-points): 40 s on 16 vCPUs (Intel Xeon).", "r²SCAN+rVV10 single point with independent-particle optics (18 atoms, 32 k-points, 198 bands, k·p interpolation between the k-points): 1.7 min on 4 vCPUs (Intel Xeon).", "r²SCAN+rVV10 single point with independent-particle optics (18 atoms, 32 k-points, 1 k-point for the optics, 46 empty bands): 44 s on 4 vCPUs (Intel Xeon).", "Together these used 20 vCPU-minutes."]}}